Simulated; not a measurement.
{"material": "amorphous Sn₄₅Zn₂₃Ge₂₁Si₁₁ oxide", "nominal_atomic_percent": {"Ge": 7.58, "O": 63.9, "Si": 3.97, "Sn": 16.25, "Zn": 8.3}, "how_its_cells_were_made": "The learned potential PET-MAD-S 1.6 cooled 6 melts of about 99 atoms (starting temperature 3300 to 3900 K) at 72 to 86 K/ps, with its pressure corrected to DFT's, to 45% of their starting temperature, and then to 300 K in a few ps. VASP, in r²SCAN+rVV10 without spin, then relaxed each glass's atoms and volume at 0 K. Springs kept the hot anions from pairing. So fast a quench leaves more disorder than a real glass has, and the composition may really crystallise or unmix.", "cell": "Number 4 of 6. One cell's values scatter about the glass's.", "atoms_in_the_cell": {"Ge": 8, "O": 64, "Si": 4, "Sn": 16, "Zn": 8}, "structure": {"method": "A learned potential's quench, last relaxed in r²SCAN+rVV10 by our DFT code.", "cubic_cell_side_angstrom": 10.922, "positions_angstrom": {"Ge": [[6.68, 10.71, 6.82], [2.01, 1.13, 0.76], [5.32, 2.16, 5.37], [9.0, 4.11, 5.24], [6.89, 9.88, 0.3], [2.3, 1.66, 5.9], [6.79, 1.4, 9.39], [4.96, 3.93, 9.42]], "O": [[9.46, 4.49, 8.6], [8.99, 2.02, 1.9], [9.14, 7.91, 7.58], [3.76, 9.63, 6.47], [6.35, 9.04, 7.25], [1.29, 8.86, 4.98], [3.99, 7.56, 3.72], [2.29, 5.56, 5.58], [10.81, 9.47, 9.64], [5.68, 8.87, 1.23], [6.72, 6.67, 7.41], [9.14, 2.56, 6.13], [5.17, 5.41, 4.96], [5.28, 2.18, 8.92], [6.45, 3.06, 6.34], [10.59, 1.69, 8.75], [7.86, 2.34, 10.34], [8.94, 6.83, 2.41], [7.49, 5.73, 0.32], [6.75, 0.09, 2.05], [8.64, 10.1, 0.48], [6.63, 4.45, 8.85], [1.28, 4.18, 8.32], [10.72, 10.46, 6.8], [7.62, 0.61, 8.06], [9.43, 7.85, 4.92], [0.63, 6.35, 3.17], [1.1, 2.67, 0.39], [2.1, 0.4, 10.07], [5.25, 4.35, 0.24], [10.29, 7.02, 10.49], [5.31, 0.68, 6.36], [2.0, 9.17, 8.37], [0.76, 7.02, 7.73], [6.01, 0.16, 10.33], [3.67, 2.7, 5.62], [1.33, 5.41, 0.94], [9.85, 4.11, 3.7], [5.87, 2.15, 3.76], [2.17, 8.2, 0.47], [2.42, 6.15, 9.53], [5.62, 6.1, 2.28], [4.83, 10.37, 3.95], [4.34, 4.74, 7.87], [4.42, 9.16, 9.19], [8.21, 9.22, 3.08], [3.88, 7.31, 7.59], [2.24, 0.45, 4.64], [7.25, 8.61, 9.92], [3.63, 1.16, 1.23], [0.93, 2.76, 5.84], [5.16, 6.84, 10.56], [9.97, 0.33, 3.93], [7.84, 5.32, 5.62], [2.31, 1.02, 7.54], [3.33, 3.28, 9.87], [9.78, 4.26, 0.7], [7.84, 10.19, 5.59], [2.45, 9.5, 2.75], [6.46, 7.67, 4.38], [10.63, 8.88, 2.6], [1.37, 3.37, 3.11], [0.7, 0.72, 1.9], [10.43, 4.89, 6.12]], "Si": [[3.48, 8.88, 7.84], [5.9, 5.77, 0.69], [5.27, 6.54, 3.85], [9.4, 8.09, 3.3]], "Sn": [[8.81, 0.14, 2.25], [1.12, 7.8, 9.73], [7.79, 7.98, 6.11], [10.66, 3.16, 7.49], [10.41, 6.05, 1.37], [3.25, 9.3, 4.61], [0.71, 0.01, 8.53], [0.8, 10.35, 3.55], [1.74, 4.35, 10.3], [6.22, 9.32, 3.14], [0.91, 4.74, 4.46], [2.48, 5.75, 7.52], [8.26, 4.25, 10.17], [10.72, 2.86, 2.03], [5.82, 7.72, 8.83], [6.08, 4.92, 6.7]], "Zn": [[9.44, 0.56, 5.82], [9.92, 6.14, 7.71], [9.14, 8.59, 9.69], [3.46, 1.44, 9.08], [1.82, 7.68, 2.36], [4.0, 8.46, 0.25], [4.91, 1.16, 2.54], [0.09, 8.53, 6.47]]}}, "density": {"method": "The volume that VASP's r²SCAN+rVV10 gave after the learned potential's quench.", "known_error": "It was 4% from the measured density (root mean square) in 45 oxide glasses and dense films.", "g_per_cm3": 5.28}, "thermal_conductivity": {"method": "Calculated by the harmonic theory of Allen and Feldman, in r²SCAN+rVV10 without spin, by our plane-wave PAW DFT code. That relaxed the cell's atoms again at its volume, to 0.003 eV/Å, and found its force constants by perturbation theory, at 500 eV and Γ. They were interpolated to 4×4×4 wavevectors, with the long-ranged forces of the Born charges. A mode's diffusivity sums its couplings to the others by the heat flux, and we gave that sum's delta function a Gaussian's standard deviation of 1.1 meV, which is four spacings of the lower half of the modes. The modes have Bose–Einstein statistics, and the structure is frozen at every temperature. Anharmonicity, the long free paths of sound waves, any electrons' heat and a film's interfaces are left out.", "known_error": "It usually reads low, and it failed its check on films. For about 55 bulk oxide glasses at room temperature, it gave a median 0.8 of the measured value, and 0.65 to 1.1 for eight in ten. About a quarter of those were measured as diffusivities, which we multiplied by our own heat capacities. For 19 oxide and nitride films the median was 0.8 too, but that range was 0.5 to 1.6, and it predicted the changes between one laboratory's films no better than assuming none. In–Zn and In–Ga–Zn oxides read 0.45 to 0.75, and no oxide of Hf or Zr could be checked. Other temperatures are nearly unchecked, and the cold values can be much lower still, as Si₃N₄'s was at 100 K.", "at_300_k_w_per_m_k": 0.652, "along_x_y_and_z_at_300_k_w_per_m_k": [0.649, 0.626, 0.679], "by_temperature_w_per_m_k": {"100 K": 0.382, "150 K": 0.493, "200 K": 0.566, "250 K": 0.616, "300 K": 0.652, "400 K": 0.696, "500 K": 0.72, "600 K": 0.735}}, "dielectric_response": {"method": "Perturbation theory in r²SCAN+rVV10 by our DFT code, on a shifted 2×2×2 mesh, with the ions' part from the harmonic modes at Γ. One soft mode can dominate that part in a cell.", "known_error": "These weren't themselves checked against measurements. In 356 oxide cells both constants were a median 2% above those of a method in VASP, whose static constant erred by about 25% against measured oxides. That one was 1.6 to 1.8 times too high for five of nine films with much La or Zr, and only 0.4 to 0.6 of the four highest measured constants, those of Nb₂O₅, SrTa₂O₆, LaLuO₃ and a bismuth borate.", "electronic_dielectric_constant": 3.61, "static_dielectric_constant": 12.2, "mean_born_charges_e": {"Ge": 3.39, "O": -1.9, "Si": 3.4, "Sn": 3.94, "Zn": 2.2}}, "run_times": ["r²SCAN+rVV10 relaxation, perturbation theory with a field and Allen–Feldman sums in our DFT code (100 atoms): 640 s on 16 vCPUs (AMD EPYC)."]}